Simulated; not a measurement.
{"formula": "Na2LiGaAs2", "space_group": "Cmce", "property": "elastic stiffness", "method": {"name": "r²SCAN, from the stresses under strains of about 1% with the atoms relaxed, at 0 K", "program": "dft", "known_error": "In our tests of r²SCAN on semiconductors and insulators without moments, the bulk modulus was typically 6% from the measured one (167 crystals), and the shear modulus 4%, mostly too high (57)."}, "notes": ["The constants are the independent ones, in Voigt's notation, with x along a and y in the plane of a and b.", "The first three moduli are a polycrystal's, as Hill's means of Reuss's and Voigt's bounds, and they give the sound speeds and the Debye temperature. The hydrostatic bulk modulus is a single crystal's, in the limit of zero pressure. The minimum conductivity is Cahill's estimate of what vibrations alone would carry in the same solid fully disordered, at high temperature, and isn't the crystal's.", "An elastically stable crystal can still have unstable vibrations.", "The remaining notes are on the crystal's structure and ground state.", "The gap in r²SCAN is typically 20 to 30% too narrow, by our tests."], "values": {"bulk_modulus_GPa": 37.2, "shear_modulus_GPa": 25.4, "young_modulus_GPa": 62.0, "poisson_ratio": 0.22, "elastically_stable": true, "elastic_constants_GPa": {"C11": 66.9, "C12": 18.0, "C13": 28.1, "C22": 67.6, "C23": 20.0, "C33": 68.8, "C44": 24.1, "C55": 40.3, "C66": 20.8}, "density_g_per_cm3": 3.67, "hydrostatic_bulk_modulus_GPa": 37.1, "bulk_modulus_bounds_GPa": [37.1, 37.3], "shear_modulus_bounds_GPa": [24.6, 26.2], "universal_anisotropy_index": 0.33, "bulk_over_shear_modulus": 1.47, "young_moduli_along_x_y_z_GPa": [53.9, 60.0, 54.5], "linear_compressibilities_along_x_y_z_per_TPa": [8.89, 10.1, 7.98], "longitudinal_sound_speed_km_per_s": 4.4, "transverse_sound_speed_km_per_s": 2.63, "mean_sound_speed_km_per_s": 2.91, "debye_temperature_K": 316, "minimum_lattice_thermal_conductivity_W_per_m_K": 0.72}, "structure": {"cell": {"a": 12.007, "b": 13.967, "c": 5.879}, "sites": [["Na", "8e", 0.25, 0.1774, 0.25], ["Na", "8f", 0, 0.1758, 0.7204], ["Li", "8d", 0.3805, 0, 0], ["Ga", "8d", 0.1317, 0, 0], ["As", "8e", 0.25, 0.3931, 0.25], ["As", "8f", 0, 0.1065, 0.2176]], "relaxed_in": "r²SCAN", "starting_structure": "a measured one from the Crystallography Open Database"}, "ground_state": {"method": "r²SCAN", "program": "dft", "energy_above_hull_meV_per_atom": 0, "magnetic_order": "none"}, "run_times": {"this_property": ["r²SCAN relaxation in a fixed cell for the elastic constants, 7 runs (24 atoms, 48 k-points): from 15 s (3 steps) to 27 s (4 steps) on 16 vCPUs (AMD EPYC), summing to 2.5 min."]}}